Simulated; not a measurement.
{"formula": "MnRhPtIn", "space_group": "I-4m2", "property": "magnetic ground state among collinear orders", "method": {"name": "r²SCAN", "program": "dft", "known_error": "On metals of V to Ni other than oxides and halides in our tests, it told rightly whether a magnet has a net moment or is an antiferromagnet in 82 of 96, made strong magnets' net moments 14% too large on average, and gave moments to 13 of 22 that have no magnetic order. Its competing phases and elements may have used any of our builds. Put on one zero, their energies agreed within 0.13 meV per atom in nine of ten, but about one magnetic run in fifty ended in another state."}, "notes": ["The moments are spins alone, and a site's is that within a sphere whose radius is about 0.4 of its atom's shortest bond.", "The values with spin–orbit coupling rest on a further run, with no atom moved and the spins started along c. All the others leave it out.", "Plain r²SCAN's moments in the antiferromagnetic metals that we tested were about right where the measured ones are large, but 1 to 2 μB too high where those are about 2 μB or less. Plain r²SCAN also gives moments, small or large, to many metals that have no magnetic order."], "caution": "Some of these results are doubtful; see the notes after them.", "values": {"magnetic_order": "antiferromagnetic", "kind_of_order_is_decided_in_this_method": true, "net_moment_μB_per_formula_unit": 0.0, "site_moments_μB": {"Mn": [4.09, -4.09]}, "with_spin_orbit": {"sizes_of_spin_moments_μB": {"Mn": 4.08}}, "without_it_on_the_same_k_points": {"sizes_of_spin_moments_μB": {"Mn": 4.09}}, "list_of_orders_from_another_structure_or_filling": [{"order": "parallel spins", "energy_meV_per_magnetic_atom": 0}, {"order": "spins opposed in 1/4 of the Mn–Mn pairs at 4.47 Å and half at 6.32 Å", "energy_meV_per_magnetic_atom": 64}, {"order": "the ground state's order (spins opposed in 2/3 of the Mn–Mn pairs at 4.47 Å and none at 6.32 Å)", "energy_meV_per_magnetic_atom": 75}, {"order": "spins opposed in half of the Mn–Mn pairs at 4.47 Å and all at 6.32 Å", "energy_meV_per_magnetic_atom": 79}]}, "structure": {"cell": {"a": 4.217, "c": 7.055}, "sites": [["Mn", "2a", 0, 0, 0], ["Rh", "2c", 0, 0.5, 0.25], ["Pt", "2d", 0, 0.5, 0.75], ["In", "2b", 0, 0, 0.5]], "relaxed_in": "r²SCAN", "starting_structure": "a calculated one from the Alexandria database"}, "ground_state": {"method": "r²SCAN", "program": "dft", "energy_above_hull_meV_per_atom": 35}, "notes_on_the_results": {"notes": ["By their coarse meshes of k-points, the list's energies can be several meV off.", "The runs in the list of orders had another structure, spin state or filling of the orbitals than the ground state, so their energies don't measure the coupling of its spins.", "The crystal's relaxation began in space group F-43m with 4 atoms in the primitive cell, and didn't keep that symmetry.", "Spins are parallel out to 4.22 Å, and opposed in all of the Mn–Mn pairs at 4.62 Å and in none at 5.96 Å. The spins form alternating (001) layers, 3.5 Å apart. In the usual cubic axes of the undistorted crystal, they are (100) layers.", "This is the lowest state found from six collinear starts. The list's distances and energies, per Mn, are from rougher runs with fewer k-points, on the structure to which parallel spins first relaxed. With the two compared states relaxed and with the full k-points, this state lies 42 meV per Mn below parallel spins. The list leaves out further states, from +92 up.", "This order ends lower than in the list, after a relaxation that strains the crystal by up to 11.0%.", "Parallel spins gain 41 meV per Mn by a distortion that changes the crystal's symmetry, to which an opposed order led, and the comparison allows for that."]}}